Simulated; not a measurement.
{"formula": "HfMnAl", "space_group": "Imma", "property": "relaxed structure and formation energy", "method": {"name": "r²SCAN", "program": "dft", "known_error": "On magnetic metals in our tests, it missed measured formation enthalpies by 0.08 eV per atom and volumes by 2% on average. Its competing phases and elements may have used any of our builds. Put on one zero, their energies agreed within 0.13 meV per atom in nine of ten, but about one magnetic run in fifty ended in another state."}, "notes": ["A learned potential took the relaxation's first steps, and DFT finished it. No distortion of lower symmetry was looked for, except any that an order of spins or orbitals brings, so the crystal may be unstable against one.", "The values with spin–orbit coupling rest on a further run, with no atom moved and the spins started along c. All the others leave it out.", "The hull is built from a list of measured and predicted phases of these elements, in the same method. Most of those were relaxed by a learned potential and then loosely by DFT, which in a few left the potential's cell as it was.", "In our tests the cohesive energies of 22 transition metals missed by 0.4 eV per atom on average, and a compound carries its elements' errors in proportion.", "The states at the Fermi level are averaged over about 0.1 eV.", "The formation energy is relative to hcp Hf, antiferromagnetic δ-Mn (lower in r²SCAN than its usual form) and fcc Al.", "r²SCAN can give a metal moments that are too large, or that the real one lacks, and can choose the wrong order.", "r²SCAN's large moments on Mn made several metals' volumes over 5% too large in our tests."], "caution": "Some of these results are doubtful; see the notes after them.", "structure": {"cell": {"a": 5.163, "b": 5.265, "c": 7.364}, "sites": [["Hf", "4e", 0, 0.25, 0.6207], ["Mn", "4c", 0.25, 0.25, 0.25], ["Al", "4a", 0, 0, 0]], "relaxed_in": "r²SCAN", "before_relaxation": {"source": "a calculated one from the Alexandria database", "space_group": "Imma", "cell": {"a": 5.172, "b": 5.182, "c": 7.149}, "sites": [["Hf", "4e", 0, 0.25, 0.6171], ["Mn", "4c", 0.25, 0.25, 0.25], ["Al", "4a", 0, 0, 0]]}}, "values": {"formation_energy_eV_per_atom": -0.389, "energy_above_hull_meV_per_atom": 1, "cohesive_energy_eV_per_atom": 4.78, "band_gap_eV": 0.0, "states_at_fermi_level_per_eV_per_atom": 0.72, "unenhanced_sommerfeld_coefficient_mJ_per_K2_per_mol_of_atoms": 1.7, "density_g_per_cm3": 8.64, "volume_Å3_per_atom": 16.68, "magnetic_order": "antiferromagnetic", "kind_of_order_is_decided_in_this_method": true, "net_moment_μB_per_formula_unit": 0.0, "formation_energy_with_spin_orbit_eV_per_atom": -0.393, "band_gap_with_spin_orbit_eV": 0.0, "states_at_fermi_level_with_spin_orbit_per_eV_per_atom": 0.73, "dimensions_of_bonding": 3, "is_polar": false, "nearest_neighbours_Å": {"Mn–Mn": 2.58, "Mn–Al": 2.61, "Hf–Mn": 3.02}, "neighbours": {"Hf": "6 Mn (2 at 3.02 and 4 at 3.08 Å), 6 Al (4 at 3.03 and 2 at 3.09 Å) and 4 Hf (2 at 3.18 and 2 at 3.21 Å)", "Mn": "2 Mn at 2.58 Å, 4 Al at 2.61 Å and 6 Hf (2 at 3.02 and 4 at 3.08 Å) [icosahedron]", "Al": "4 Mn at 2.61 Å, 2 Al at 2.63 Å and 6 Hf (4 at 3.03 and 2 at 3.09 Å) [icosahedron]"}, "lowest_mixture_of_other_formulas": [{"formula": "Hf2MnAl3", "space_group": "P6_3/mmc", "share_of_atoms": 0.667, "formation_energy_eV_per_atom": -0.489, "structure_is_from": "Alexandria"}, {"formula": "HfMn2", "space_group": "P6_3/mmc", "share_of_atoms": 0.333, "formation_energy_eV_per_atom": -0.192, "structure_is_from": "the Materials Project"}], "energy_above_that_mixture_meV_per_atom": 1}, "notes_on_the_results": {"notes": ["Another structure of this formula, one from the Materials Project in space group Amm2, lies 1 meV per atom above the crystal, which counts as a tie, and has nearly the same volume.", "In its magnetic order, a distortion strains the crystal by up to 0.5% and shifts atoms by up to 0.02 Å, which is averaged out in the structure that is given."]}, "run_times": {"relaxation_and_ground_state": ["The learned potential PET-OMat, first guess at the structure, which DFT may not use (6 atoms): 7 s on 4 vCPUs (AMD EPYC).", "r²SCAN single point, 2 runs (6 atoms, spin-polarised): 14 s (300 k-points, light settings) and 15 s (5×5×5 k-mesh) on 4 vCPUs (AMD EPYC).", "r²SCAN relaxation, 4 runs (spin-polarised, 6 steps): from 14 s (6 atoms, 432 k-points) to 22 s (12 atoms, 196 k-points) on 16 vCPUs (AMD EPYC), summing to 72 s.", "r²SCAN single point, 6 runs (spin-polarised, light settings): from 9 s (6 atoms, 300 k-points) to 26 s (12 atoms, 150 k-points) on 4 vCPUs (AMD EPYC), summing to 1.7 min.", "r²SCAN single point, 9 runs (spin-polarised): from 8 s (12 atoms, 192 k-points, light settings) to 27 s (12 atoms, 500 k-points) on 16 vCPUs (AMD EPYC), summing to 2.5 min.", "r²SCAN single point with band energies (12 atoms, 500 k-points, bands at 339 k-points, spin-polarised): 57 s on 16 vCPUs (Intel Xeon).", "r²SCAN single point with density of states (12 atoms, 98 k-points, 784-point k-mesh for the density of states, spin-polarised): 22 s on 16 vCPUs (AMD EPYC).", "r²SCAN+SOC single point with density of states (12 atoms, 98 k-points, 784-point k-mesh for the density of states): 92 s on 16 vCPUs (AMD EPYC).", "Together these used 1.9 vCPU-hours."]}}